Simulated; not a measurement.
{"formula": "Tl4As", "space_group": "P4/nbm", "property": "electric field gradients and quadrupole couplings", "method": {"name": "r²SCAN+rVV10", "program": "dft", "known_error": "In our tests on 74 crystals, 83 quadrupole couplings of various elements lay typically 10% from the measured ones, and within 25% four times in five, though small ones can be far off."}, "notes": ["The gradients are for atoms at rest. Vzz is the tensor's principal value of largest size. A coupling is the size of eQVzz/h, for the isotope's tabulated quadrupole moment Q (Stone, IAEA, INDC(NDS)-0833, 2021).", "Spin–orbit coupling is left out, which can move the gradients at and beside Tl. In our tests it moved some heavy elements' by next to nothing, and Bi's in Bi₂Se₃ by over half.", "We haven't compared a gradient at Tl with measurement, so the known error doesn't cover it."], "caution": "Some of these results are doubtful; see the notes after them.", "values": {"sites": {"Tl": {"Vzz_1e21_V_per_m2": 6.18, "asymmetry": 0.35}, "As": {"Vzz_1e21_V_per_m2": -2.2, "asymmetry": 0.0, "Vzz_axis": "along c", "isotope": "75As", "quadrupole_coupling_size_MHz": 16.6, "highest_NQR_line_MHz": 8.28}}}, "structure": {"origin_choice": 2, "cell": {"a": 6.733, "c": 6.529}, "sites": [["Tl", "8m", 0.0746, 0.9254, 0.2702], ["As", "2a", 0.25, 0.25, 0]], "relaxed_in": "r²SCAN+rVV10", "starting_structure": "a calculated one from the Alexandria database"}, "ground_state": {"method": "r²SCAN+rVV10", "program": "dft", "energy_above_hull_meV_per_atom": 27, "magnetic_order": "none"}, "notes_on_the_results": {"notes": ["By Löwdin's projections, As's p orbital along the axis of Vzz holds 1.17 electrons, and the two across it 1.15 each on average. These counts move charge from anions to cations, so they compare only between sites with like neighbours, and to about 0.03 electron. In our tests an imbalance of under 0.2 electron followed the gradient poorly.", "At Tl, a coarser mesh of k-points may change the gradient by up to a quarter, or by 0.04 × 10²¹ V/m² where it is small.", "The remaining notes are on the crystal's structure and ground state.", "The crystal's relaxation began in space group P2/c with 10 atoms in the primitive cell, and ended within 0.03 Å of the higher symmetry of space group P4/nbm."]}, "run_times": {"this_property": ["r²SCAN+rVV10 single point with electric field gradients, 2 runs (10 atoms): 31 s (640 k-points) and 54 s (1,296 k-points) on 16 vCPUs (Intel Xeon).", "r²SCAN+rVV10 single point (10 atoms, 288 k-points): 21 s on 16 vCPUs (Intel Xeon).", "Together these used 28 vCPU-minutes."]}}